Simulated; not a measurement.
{"formula": "NpCoGe", "space_group": "P-1", "property": "magnetic ground state among collinear orders", "method": {"name": "r²SCAN", "program": "dft", "known_error": "On compounds of Ce, Yb and the actinides in our tests, it told rightly whether a magnet has a net moment or is an antiferromagnet in 29 of 41, and gave moments to 30 of 43 that have no magnetic order."}, "notes": ["The moments are spins alone, and a site's is that within a sphere whose radius is about 0.4 of its atom's shortest bond.", "The values with spin–orbit coupling rest on a further run, with no atom moved and the spins started along c. All the others leave it out. A small change in an actinide's spin doesn't show that the coupling matters little.", "The polarisation is averaged over about 0.1 eV.", "Moments that are too large can reverse the polarisation's sign, as they do in iron.", "The crystal's structure is within 0.1 Å of space group C2/m.", "A partly filled 5f shell has several states in r²SCAN, and a calculation can end in one that is up to 0.1 eV per atom above the lowest, with another gap and another ranking of the magnetic orders. In our tests, r²SCAN's volumes for metals with moments on uranium, plutonium or americium ran from 6% too small to 15% too large. An order of the 5f electrons can distort a crystal far more here than it really does: in our tests it strained a cubic one by 3.5%.", "The moments on neptunium are the spins alone, without the orbital moment, which opposes the spin and is usually as large or larger. The real moments on neptunium, and their order, may be quite different, and in many such metals they vanish.", "The fillings of the 5f orbitals in these states weren't compared, so some of the difference between them may not be a coupling of the spins.", "In our tests r²SCAN made most magnetic metals' net moments too large, a few by over half. A weak moment can be several times too large, and even a large one may not be real.", "DFT can miss strong correlation in the 5f bands of neptunium, so the real states at the Fermi level may be quite different."], "caution": "Some of these results are doubtful; see the notes after them.", "structure": {"cell": {"a": 4.203, "b": 4.204, "c": 6.452, "alpha": 86.33, "beta": 86.67, "gamma": 89.74}, "sites": [["Np", "2i", 0.2233, 0.2207, 0.3092], ["Co", "2i", 0.2542, 0.7457, 0.9999], ["Ge", "2i", 0.2638, 0.2655, 0.8008]], "relaxed_in": "r²SCAN", "starting_structure": "a calculated one from the Alexandria database"}, "values": {"magnetic_order": "ferrimagnetic", "kind_of_order_is_decided_in_this_method": true, "net_moment_μB_per_formula_unit": 2.65, "magnetisation_T": 0.54, "site_moments_μB": {"Np": 3.59, "Co": -1.44, "Ge": -0.07}, "spin_polarisation_at_fermi_level_percent": 28, "with_spin_orbit": {"sizes_of_spin_moments_μB": {"Np": 3.4, "Co": 1.43}, "net_spin_moment_μB_per_formula_unit": 2.48}, "without_it_on_the_same_k_points": {"sizes_of_spin_moments_μB": {"Np": 3.58, "Co": 1.45}, "net_spin_moment_μB_per_formula_unit": 2.62}, "list_of_orders": [{"order": "the ground state's order (spins opposed in all of the Co–Np pairs at 2.88 Å, none of the Co–Co pairs at 2.92 Å and none of the Np–Np pairs at 3.46 Å)", "energy_meV_per_magnetic_atom": -46}, {"order": "spins opposed in all of the Co–Np pairs at 2.88 Å, none of the Co–Co pairs at 2.92 Å and all of the Np–Np pairs at 3.46 Å", "energy_meV_per_magnetic_atom": -38}, {"order": "spins opposed in half of the Co–Np pairs at 2.88 Å, none of the Co–Co pairs at 2.92 Å and none of the Np–Np pairs at 3.46 Å", "energy_meV_per_magnetic_atom": -35}, {"order": "parallel spins (1.0 μB on Co)", "energy_meV_per_magnetic_atom": 0}]}, "ground_state": {"method": "r²SCAN", "program": "dft", "energy_above_hull_meV_per_atom": null}, "notes_on_the_results": {"notes": ["By their coarse meshes of k-points, the list's energies can be several meV off.", "The crystal's relaxation began in space group Cmcm with 6 atoms in the primitive cell, and didn't keep that symmetry.", "Spins are opposed in all of the Co–Np pairs at 2.88 Å and in all at 2.91 Å.", "This is the lowest state found from 42 collinear starts. The list's distances and energies, per Np or Co atom, are from rougher runs with fewer k-points, on one structure close to the final one. With the two compared states relaxed and with the full k-points, this state lies 41 meV per Np or Co atom below parallel spins. The list leaves out further states, from −24 up.", "Parallel spins gain 144 meV per Np or Co atom by a distortion that changes the crystal's symmetry, to which an opposed order led, and the comparison allows for that. Much of that gain may come from another filling of the f orbitals, and not from the atoms' moves."]}}